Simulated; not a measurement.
{"series": "Guests making the same hops into vacancies of amorphous W₄N, in which only the guest changes", "guest": "Hf", "host": "amorphous W₄N", "what": "One Hf atom on a site of W, hopping into a vacancy of that site's element beside it. A real glass needn't diffuse by vacancies, which can close up, above all when it's warm.", "method": "Plane-wave PAW DFT in our DFT code, in neutral cells at the host's own lattice, with a Gaussian smearing of 0.1 eV and no vibrational terms. r²SCAN relaxed the atoms to about 0.025 eV/Å, and ran climbing-image elastic bands to 0.06, at the one k-point (¼, ¼, ¼) and without the program's default test that a top has only one unstable direction. Its energies are single points with a search for lower electronic states, on a shifted 2×2×2 mesh, with a smooth cutoff centred on 510 eV, and are extrapolated to no smearing. PBEsol and RPBE have the same structures, scaled to the host's volume in that functional, with no relaxation or search of their own, so a very low barrier can come out negative. They start from r²SCAN's state, or for a foreign guest from V to Ni afresh, with a moment on it.", "search": "The learned potential PET-MAD-S 1.6 tried 24 random vacancies, each with up to three of its nearest like atoms. 24 stayed open at both ends of a hop with a barrier, and each took its easiest such hop. r²SCAN ran 12 of them for the host's own atom, and these are among those that it confirmed. So they aren't a fair sample of all its sites, and probably favour that atom over a guest. A guest starts from that atom's band. The potential also relaxed three bowed paths for it, and r²SCAN ran the lowest that went another way, if that was about as low. Other neighbours' hops, and the vacancy's way back round the guest, weren't tried.", "definitions": "The substitution energy is that of exchanging a host atom for the guest, with both elements as reservoirs. It and the binding count from any lower state to which the host relaxed once its atom was put back (host_settled_by_eV). A vacancy's formation energy is against its own element too. The binding is positive where the guest makes the vacancy cheaper to form. The barrier is the path's top over its start. The activation over the host's own atom is the guest's barrier, less that atom's on the same hop and less the binding. An element's reference is its crystal, relaxed in each functional: hexagonal close-packed Hf; body-centred cubic W. A rate is (kT/h) exp(−barrier/kT), with that prefactor assumed, for a guest that is already at the start. It ignores the hop back, and so is no rate of diffusion. Neighbours lie within 0.45 Å of the sum of the two covalent radii. Charges and volumes are Bader's, and are null where the program warned of unstable basins at or beside the guest, and for Be, whose charges proved erratic. Moments are Hirshfeld's, and in a host that is otherwise no magnet a small one on the cell alone may be an artefact. atoms_near lists those within 3.6 Å of the guest, by their x, y and z from it in Å. band is at the one k-point, and gives each image's distance of the guest from its start in Å, and its energy in eV. Of the other bands, an unfinished one was usually stopped as too high, so its top is no saddle, and one to no well ends under 0.05 eV below its top. band's_warnings are the program's own codes. estimated_change_at_a_relaxed_volume_eV comes from the pressures and the bulk modulus, and isn't included in any value.", "lab_check": "This sort of host hasn't been checked. In metallic glasses, changes between guests in the main method's mean activation over the host's own atom missed those in measured activation energies of diffusion by 105% of their size.", "known_errors": "Sites differ, and one guest's barriers in one host scatter by a median 60% of their mean. A missed path leaves a barrier too high. Twice as many bowed paths from another seed moved 48 barriers by a mean of 0.000 eV (0.0% of their mean size). Going from the one k-point to the mesh moved 1309 barriers of voids and vacancies by a mean of 0.05 eV (5% of their mean size), and a 3×3×3 mesh then moved 16 voids' barriers by a mean of 0.02 eV (1% of their mean size). VASP's r²SCAN, on the same structures, differed from 23 barriers by a mean of 0.005 eV (0.5% of their mean size). The test of a top's order left 13 voids' barriers unchanged, 12 of them in metallic glasses. Three more, in trial cells of nitrides, gave no comparison, as the repeat found a lower start. No larger cell was tried.", "the_host": {"cells": "3 periodic cells with no surface, chosen from four or five for a low energy and no strong Bragg peak, though so small a cell can be partly ordered or demixed. Learned potentials quenched them from the melt (NEP89, under 1 GPa, at about 200 and 600 K/ps; PET-MAD-S 1.6 at about 1000 K/ps), with springs to keep hot anions from pairing. The learned PET-MAD-S 1.6 annealed each briefly and kept whichever of 550 or more local disturbances, swaps of unlike atoms among them, lowered it, and r²SCAN relaxed it to about zero stress. Such a glass can still settle further, and a deposited film can be more porous, less pure or crystalline.", "atoms_in_a_cell": {"N": 20, "W": 80}, "in_r²SCAN_without_spin": {"density_g_cm3": 17.42, "one_cell's_rough_bulk_modulus_GPa": 300, "states_at_the_Fermi_level_per_eV_and_atom": 0.53, "mean_Bader_charges_e": {"N": -1.56, "W": 0.39}}}, "over_the_hops": {"on_W_sites": {"substitution_energy_eV": {"count": 4, "mean": {"r²SCAN": -0.4, "PBEsol": -0.33, "RPBE": -0.28}, "r²SCAN's_range": [-0.95, 0.37], "r²SCAN's_standard_error": 0.32, "methods'_agreement_beyond_0.05_eV": {"on_each_member's_sign": {"agree": 3, "disagree": 0, "too_close_to_tell": 1}, "on_each_pair's_order": {"agree": 5, "disagree": 0, "too_close_to_tell": 1}}}, "activation_over_the_host's_own_atom_eV": {"count": 2, "mean": {"r²SCAN": -1.42, "PBEsol": -1.35, "RPBE": -1.33}, "r²SCAN's_range": [-1.75, -1.1], "r²SCAN's_standard_error": 0.33, "methods'_agreement_beyond_0.05_eV": {"on_each_member's_sign": {"agree": 2, "disagree": 0}, "on_each_pair's_order": {"agree": 1, "disagree": 0}}}}}, "hops": [{"hop": 1, "cell": 1, "between_sites_of": "W", "substitution_energy_eV": {"r²SCAN": 0.37, "PBEsol": 0.41, "RPBE": 0.47}, "activation_over_the_host's_own_atom_eV": {"r²SCAN": -1.75, "PBEsol": -1.68, "RPBE": -1.67}, "barrier_of_the_host's_own_atom_eV": {"r²SCAN": 1.49, "PBEsol": 1.36, "RPBE": 1.4}, "vacancy's_formation_energy_with_no_guest_eV": {"r²SCAN": 2.78, "PBEsol": 2.84, "RPBE": 2.61}, "in_r²SCAN": {"with_no_vacancy": {"distance_from_the_site_Å": 0.1, "neighbours": {"W": {"count": 12, "shortest_Å": 2.67, "mean_Å": 2.86}}, "charge_e": 1.26, "volume_Å³": 12.3, "moment_μB": 0.0}, "at_the_start": {"neighbours": {"W": {"count": 11, "shortest_Å": 2.65, "mean_Å": 2.92}}, "charge_e": 1.34, "volume_Å³": 13.6, "moment_μB": 0.0, "atoms_near": "W -1.42 -1.74 1.41; W 2.75 0.06 0.51; W 1.62 1.43 -1.77; W -2.67 -0.43 -0.83; W -0.56 -0.24 -2.77; W 0.78 0.10 2.76; W -0.75 2.52 -1.26; W 1.25 2.46 1.06; W 2.01 -1.60 -1.64; W -0.57 -2.68 -1.38; W 1.84 -2.17 1.75"}, "at_the_top": {"neighbours": {"W": {"count": 15, "shortest_Å": 2.64, "mean_Å": 3.21}}, "charge_e": 1.38, "volume_Å³": 14.0, "moment_μB": 0.0, "atoms_near": "W -1.04 -2.18 1.06; W -2.35 -0.83 -1.18; W -0.35 2.21 -1.63; W 1.29 -0.29 2.48; W 1.67 2.14 0.77; W 1.98 1.05 -2.04; W -0.18 -0.58 -2.98; W 3.04 -0.26 0.18; W -0.22 -3.03 -1.69; W 2.31 -1.96 -1.85; W -3.10 1.74 -0.32"}, "moving_most_across_the_top": "the guest", "at_the_end": {"neighbours": {"W": {"count": 14, "shortest_Å": 2.7, "mean_Å": 3.09}}, "charge_e": 1.3, "volume_Å³": 13.5, "moment_μB": 0.0}, "jump_Å": 1.78, "neighbours_left_behind": 3, "other_atoms_that_moved_over_1_Å": [], "band": [[0.0, 0.0], [0.1, 0.04], [0.6, 0.16], [1.0, 0.07], [1.5, -0.09], [1.7, -0.21], [1.8, -0.36]], "moved_with_spin": false, "rise_in_the_cell's_pressure_from_start_to_top_GPa": -0.42, "estimated_change_at_a_relaxed_volume_eV": {"barrier": -0.01}}}, {"hop": 2, "cell": 1, "between_sites_of": "W", "substitution_energy_eV": {"r²SCAN": -0.92, "PBEsol": -0.81, "RPBE": -0.78}, "activation_over_the_host's_own_atom_eV": {"r²SCAN": -1.1, "PBEsol": -1.02, "RPBE": -1.0}, "barrier_of_the_host's_own_atom_eV": {"r²SCAN": 0.72, "PBEsol": 0.54, "RPBE": 0.64}, "vacancy's_formation_energy_with_no_guest_eV": {"r²SCAN": 2.78, "PBEsol": 2.98, "RPBE": 2.64}, "in_r²SCAN": {"with_no_vacancy": {"distance_from_the_site_Å": 0.1, "neighbours": {"N": {"count": 2, "shortest_Å": 2.11, "mean_Å": 2.13}, "W": {"count": 12, "shortest_Å": 2.74, "mean_Å": 3.0}}, "charge_e": 1.57, "volume_Å³": 12.2, "moment_μB": 0.0}, "at_the_start": {"neighbours": {"N": {"count": 2, "shortest_Å": 2.1, "mean_Å": 2.12}, "W": {"count": 11, "shortest_Å": 2.84, "mean_Å": 3.07}}, "charge_e": 1.69, "volume_Å³": 13.4, "moment_μB": 0.0, "atoms_near": "N 0.77 1.20 -1.54; N -0.07 -2.11 -0.31; W -0.94 2.38 -1.24; W -0.93 0.45 2.66; W -0.07 -2.27 1.86; W 2.02 -2.15 -0.34; W 0.21 2.67 1.30; W -2.19 -2.11 0.00; W 2.57 0.35 -1.68; W -0.25 0.13 -3.09; W -2.81 0.16 -1.46; W -1.09 -2.15 -2.34; W -2.74 1.86 0.98"}, "at_the_top": {"neighbours": {"N": {"count": 2, "shortest_Å": 2.11, "mean_Å": 2.14}, "W": {"count": 11, "shortest_Å": 2.86, "mean_Å": 3.12}}, "charge_e": 1.7, "volume_Å³": 13.6, "moment_μB": 0.0, "atoms_near": "N 0.59 1.14 -1.67; N -0.33 -2.11 -0.41; W -1.16 0.42 2.58; W -1.09 2.32 -1.34; W 1.78 -2.26 -0.51; W -0.30 -2.33 1.74; W 0.03 2.70 1.19; W 2.40 0.30 -1.84; W -2.43 -1.97 -0.04; W -0.42 0.09 -3.20; W -2.88 0.18 -1.68; W -1.25 -2.18 -2.38; W -2.95 1.79 0.83"}, "moving_most_across_the_top": "N, 4.1 Å from the guest", "at_the_end": {"neighbours": {"N": {"count": 1, "shortest_Å": 2.36, "mean_Å": 2.36}, "W": {"count": 13, "shortest_Å": 2.76, "mean_Å": 3.11}}, "charge_e": 1.54, "volume_Å³": 13.8, "moment_μB": 0.0}, "jump_Å": 1.82, "neighbours_left_behind": 6, "other_atoms_that_moved_over_1_Å": [], "band": [[0.0, 0.0], [0.2, 0.08], [0.3, -0.01], [0.7, -0.08], [1.1, -0.31], [1.5, -0.61], [1.7, -0.8], [1.8, -0.88], [1.8, -0.85], [1.8, -0.78], [1.8, -0.8]], "band's_warnings": ["neb_end_point"], "moved_with_spin": false, "rise_in_the_cell's_pressure_from_start_to_top_GPa": -0.43, "estimated_change_at_a_relaxed_volume_eV": {"barrier": -0.01}}}, {"hop": 3, "cell": 2, "between_sites_of": "W", "no_barrier": "From both sites the guest relaxed to within 1 Å of one place, so it makes no hop between them.", "no_binding": "The guest's places with and without the vacancy are 1.4 Å apart, so the difference between two sites might count as binding.", "substitution_energy_eV": {"r²SCAN": -0.1, "PBEsol": -0.07, "RPBE": 0.0}, "barrier_of_the_host's_own_atom_eV": {"r²SCAN": 0.39, "PBEsol": 0.3, "RPBE": 0.37}, "vacancy's_formation_energy_with_no_guest_eV": {"r²SCAN": 1.91, "PBEsol": 2.06, "RPBE": 1.84}, "in_r²SCAN": {"with_no_vacancy": {"distance_from_the_site_Å": 0.1, "neighbours": {"W": {"count": 12, "shortest_Å": 2.69, "mean_Å": 2.94}}, "charge_e": 1.28, "volume_Å³": 13.2, "moment_μB": 0.0}, "at_the_start": {"neighbours": {"W": {"count": 16, "shortest_Å": 2.79, "mean_Å": 3.28}}, "charge_e": 1.48, "volume_Å³": 14.9, "moment_μB": 0.0, "atoms_near": "W 2.08 1.83 0.34; W 1.66 -1.08 2.02; W -0.99 -2.71 0.51; W -0.22 2.52 -1.52; W -2.27 -1.34 -1.44; W -0.48 0.34 -3.02; W -0.34 3.17 0.92; W 0.23 -2.62 -2.02; N -3.28 0.37 -0.46; W 2.32 0.95 -2.22; W -2.69 2.12 0.54; W 1.90 -2.93 0.12; W -3.18 -0.65 1.32; W -1.69 1.21 2.85; W 3.50 -0.57 -0.18; W 1.16 1.76 2.86"}}}, {"hop": 4, "cell": 3, "between_sites_of": "W", "no_binding": "The guest's places with and without the vacancy are 1.3 Å apart, so the difference between two sites might count as binding.", "substitution_energy_eV": {"r²SCAN": -0.95, "PBEsol": -0.85, "RPBE": -0.81}, "barrier_of_the_host's_own_atom_eV": {"r²SCAN": 0.61, "PBEsol": 0.49, "RPBE": 0.56}, "vacancy's_formation_energy_with_no_guest_eV": {"r²SCAN": 2.11, "PBEsol": 2.2, "RPBE": 1.99}, "in_r²SCAN": {"with_no_vacancy": {"distance_from_the_site_Å": 0.3, "neighbours": {"N": {"count": 1, "shortest_Å": 2.26, "mean_Å": 2.26}, "W": {"count": 13, "shortest_Å": 2.65, "mean_Å": 3.13}}, "charge_e": 1.41, "volume_Å³": 13.9, "moment_μB": 0.0}, "at_the_start": {"neighbours": {"N": {"count": 1, "shortest_Å": 2.15, "mean_Å": 2.15}, "W": {"count": 13, "shortest_Å": 2.8, "mean_Å": 3.22}}, "charge_e": 1.54, "volume_Å³": 14.8, "moment_μB": 0.0, "atoms_near": "N 1.62 -1.21 0.74; W -1.18 -0.12 2.53; W 0.82 -0.74 -2.62; W 2.25 1.97 -0.62; W -1.38 -1.91 -1.97; W -2.25 -2.08 0.63; W 2.81 -1.11 -0.92; W 0.61 -2.73 1.52; N -1.50 2.20 -1.78; W 1.37 1.95 2.15; W 3.00 0.13 1.42; W -1.17 2.66 1.73; W -3.24 0.54 1.19; W 0.37 2.28 -2.65"}, "at_the_top": {"neighbours": {"N": {"count": 2, "shortest_Å": 2.44, "mean_Å": 2.64}, "W": {"count": 15, "shortest_Å": 2.91, "mean_Å": 3.26}}, "charge_e": 1.57, "volume_Å³": 14.7, "moment_μB": 0.0, "atoms_near": "N -0.93 1.74 -1.45; N 2.10 -1.50 1.16; W -0.70 -0.50 2.78; W 1.28 -1.12 -2.38; W -0.92 -2.28 -1.73; W -0.66 2.30 2.02; W -1.75 -2.44 0.89; W 2.73 1.53 -0.36; W -2.80 0.16 1.47; W -1.22 0.32 -2.95; W 0.92 1.95 -2.40; W -3.17 -0.70 -0.95; N 1.37 3.03 -0.68; W -2.80 1.89 -0.46; W 3.10 -1.47 -0.59; W 1.88 1.61 2.46; W -0.60 3.47 -0.33"}, "moving_most_across_the_top": "the guest", "at_the_end": {"neighbours": {"N": {"count": 1, "shortest_Å": 2.2, "mean_Å": 2.2}, "W": {"count": 13, "shortest_Å": 2.89, "mean_Å": 3.15}}, "charge_e": 1.57, "volume_Å³": 14.6, "moment_μB": 0.0}, "jump_Å": 1.04, "neighbours_left_behind": 4, "other_atoms_that_moved_over_1_Å": ["N 1.1"], "band": [[0.0, 0.0], [0.2, 0.04], [0.4, 0.16], [0.7, 0.22], [0.9, 0.09], [1.0, -0.22], [1.0, -0.45], [1.0, -0.63], [1.0, -0.7]], "moved_with_spin": false, "rise_in_the_cell's_pressure_from_start_to_top_GPa": -0.34, "estimated_change_at_a_relaxed_volume_eV": {"barrier": -0.01}}}], "run_times": ["r²SCAN relaxations and elastic bands in our DFT code, for a hop into a vacancy, 3 runs (99 atoms): 30 to 52 s each on one H200.", "searches for lower electronic states, and single points in r²SCAN, PBEsol and RPBE, in our DFT code, 7 runs (99 to 100 atoms): 28 to 94 s each on one H200.", "a search for paths on the learned potential PET-MAD-S 1.6, 4 runs (99 atoms): 64 to 578 s each on 4 vCPUs (AMD EPYC).", "r²SCAN relaxations and elastic bands in our DFT code, for a hop into a vacancy, 5 runs (99 atoms): 16 to 39 s each on one H100.", "searches for lower electronic states, and single points in r²SCAN, PBEsol and RPBE, in our DFT code, 8 runs (99 to 100 atoms): 31 to 103 s each on one H100.", "r²SCAN relaxations in our DFT code, of a guest on the host's site, 4 runs (100 atoms): 138 to 562 s each on 8 vCPUs (AMD EPYC, Intel Xeon).", "r²SCAN relaxation of an element's crystal in our DFT code, 2 runs (1 to 2 atoms): 9 to 15 s each on 8 vCPUs (AMD EPYC).", "PBEsol relaxation of an element's crystal in our DFT code, 2 runs (1 to 2 atoms): 7 to 10 s each on 8 vCPUs (AMD EPYC).", "RPBE relaxation of an element's crystal in our DFT code, 2 runs (1 to 2 atoms): 8 to 11 s each on 8 vCPUs (AMD EPYC)."]}